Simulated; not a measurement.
{"formula": "HgIn4P4S", "space_group": "R3m", "property": "point defect", "of": {"defect": "P vacancy", "site": ["P", "3a", 0, 0, 0.0481]}, "method": {"name": "HSE06 supercell at one k-point, with the atoms held where r²SCAN+rVV10 left them after a search in PBEsol, and corrected for its size", "program": "VASP 6.6.1, with our DFT code for the band gap and the permittivities, and pydefect 0.10.1 for the correction", "known_error": "Seven anion vacancies' levels were 0.5 eV from measured ones on average."}, "notes": ["Charges from +3 to −3 were calculated, in a supercell of 70 atoms whose images lie 11.0 Å apart. There, at one mean-value k-point, away from Γ, VASP relaxed 21 defect structures with PBEsol, and then, with r²SCAN+rVV10, the best at each charge that the defect held. A relaxation stops, often at its first step in the second functional, once it is predicted to gain under 4 meV more in the first or 8 meV in the second, and that gain is counted. One that runs out of steps may have up to 50 meV left. The size correction (after Kumagai and Oba) uses a static permittivity of 13.1 to 15.1 by axis. Of three sites it is on the one that is lowest at a charge of +3, by 0.45 and 0.60 eV in PBEsol. Its other charges were started only there, and on another site its levels may differ. Of the four sites that P has, only three were calculated.", "Only the nearest neighbours are listed, so longer bonds may be left out.", "The remaining notes are on the crystal's structure and ground state.", "Without spin–orbit coupling, a narrow gap in r²SCAN+rVV10 of a compound of Sb, Te, Hg or Tl can be too wide as well as too narrow."], "caution": "Some of these results are doubtful; see the notes after them.", "values": {"host_band_gap_eV": 1.17, "stable_charges": null, "transition_levels": [{"charges": "+3/+1", "above_valence_band_eV": null, "below_conduction_band_eV": null}, {"charges": "+1/-1", "above_valence_band_eV": null, "below_conduction_band_eV": null}]}, "structure": {"cell": {"a": 4.158, "c": 51.099}, "sites": [["Hg", "3a", 0, 0, 0], ["In", "3a", 0, 0, 0.1974], ["In", "3a", 0, 0, 0.3976], ["In", "3a", 0, 0, 0.5969], ["In", "3a", 0, 0, 0.7975], ["P", "3a", 0, 0, 0.0481], ["P", "3a", 0, 0, 0.2474], ["P", "3a", 0, 0, 0.4477], ["P", "3a", 0, 0, 0.8475], ["S", "3a", 0, 0, 0.6455]], "relaxed_in": "r²SCAN+rVV10", "starting_structure": "a calculated one, made by putting other elements into a structure from the Materials Project or the Crystallography Open Database and relaxing it with the learned potential PET-OMat"}, "ground_state": {"method": "r²SCAN+rVV10", "program": "our DFT code", "energy_above_hull_meV_per_atom": 26, "magnetic_order": "none"}, "notes_on_the_results": {"notes": ["VASP then ran HSE06 on four of the defect's structures and on the perfect cell, with the atoms held. Those are the states that were stable in r²SCAN or might become so, and the hybrid hasn't tested any other charge. The valence-band top is the perfect cell's highest level, moved by r²SCAN's step from its k-point to the true top, and the gap of 1.2 eV is HSE06's by our DFT code. These values leave out spin–orbit coupling, which narrows the ground state's gap by 0.04 eV.", "As the Fermi level rises through the gap, the defect's charge seems to go from +3 to +1, then −1. (+3/+1) isn't settled: at a charge of +2, the search for a trapped electron found only one that has at most a quarter of its orbital on any one atom, and whose depth this method can't give. Such a carrier can still be a small polaron that one atom shares with its neighbours. By r²SCAN or r²SCAN+rVV10, with the self-interaction taken out, most that we examined had over two thirds of their orbital on seven atoms. Whatever that state's energy, the charges +3 and +1 cross 0.34 eV above the valence-band top and 0.83 eV below the conduction-band bottom. The charge of +1 may not be stable at all, since the state at a charge of +2 may lie lower. (+1/−1) isn't settled, and came out 1.00 eV above the valence-band top and 0.17 eV below the conduction-band bottom. It takes more than one electron at once (negative U), and there the charge 0 lies 0.16 eV higher by a hydrogen-like estimate.", "Counting from the valence-band top, the study from r²SCAN+rVV10's energies, in the same gap, has (+3/+1) unsettled at 0.09 eV; (+1/−1) at 0.85 eV. Not all of that study's levels are settled.", "At a charge of +3, its nearest Hg (at first 2.46 Å away) moves about 0.9 Å outwards, and its 3 nearest In (at first 2.54 Å away) move about 0.5 Å outwards. At a charge of +1, one Hg atom nearby moves 1.2 Å towards the site, and then has 3 S at 3.04 to 3.10 Å and 3 In at 3.22 to 3.52 Å. At a charge of −1, one Hg atom nearby moves 1.2 Å, and then has 1 In at 2.79 Å and 2 S at 2.82 Å.", "The study in r²SCAN has these doubts, which the hybrid hasn't tested. With the Fermi level at the valence-band top, S on P's site and a distant vacancy of S together cost 1.5 eV less, so there this vacancy may turn into such a pair."]}, "run_times": {"this_property": ["Our DFT code, r²SCAN single point, 2 runs (10 atoms): 12 s (49 k-points) and 19 s (196 k-points) on 4 vCPUs (AMD EPYC).", "Our DFT code, r²SCAN single point with band energies, 2 runs (10 atoms, 121 k-points): 11 s (bands at 3 k-points) and 28 s (bands at 72 k-points) on 4 vCPUs (AMD EPYC).", "Our DFT code, HSE06 single point with band energies (10 atoms, 100 k-points, bands at 1 k-point): 29 min on 16 vCPUs (AMD EPYC).", "Our DFT code, r²SCAN single point with band energies (10 atoms, 100 k-points, bands at 4 k-points): 9 s on 4 vCPUs (AMD EPYC).", "Our DFT code, r²SCAN DFPT Γ-point phonons, permittivity and Born charges with their ground state (10 atoms, 121 k-points, 800-point k-mesh for the density and further k-points of its own for the field's response): 1.8 min on 16 vCPUs (AMD EPYC).", "pydefect, finite-size charge corrections, 34 runs: 2 to 8 s each on 4 vCPUs (Intel Xeon), summing to 2.1 min.", "Its runs, timed or not, include those on the perfect crystal, and the semilocal search for the defect's structures."]}}